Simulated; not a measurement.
{"formula": "Y3Ir2Si2", "space_group": "Pbcm", "property": "Bader charges", "method": {"name": "r²SCAN, with Bader's analysis of the density", "program": "our DFT code", "known_error": "In our tests on over 100 crystals, our DFT code's and VASP's mean charges of an element differed by 0.01 e in the median, and by about 0.3 e at most, in perchlorates, where our DFT code's match a calculation with all the electrons."}, "notes": ["Sites are numbered by element in the order of the structure's list, and are given only where an element's atoms differ by 0.05 e or more.", "A Bader charge is not an oxidation state: in a salt it's usually smaller, and in an alloy it also counts how the atoms share the space.", "Our own script averages the atoms' charges, and gives any maximum of the density on a bond between two like atoms of a non-metal or metalloid to those atoms.", "Electrons between the atoms, as in an electride, count as an atom's unless the density has a maximum there.", "The values leave out spin–orbit coupling."], "caution": "The crystal's structure or ground state is in some doubt; see the notes after the results.", "structure": {"cell": {"a": 5.694, "b": 7.75, "c": 13.014}, "sites": [["Y", "4d", 0.1176, 0.2483, 0.25], ["Y", "8e", 0.3644, 0.6085, 0.605], ["Ir", "8e", 0.1505, 0.5221, 0.0884], ["Si", "4c", 0.0837, 0.25, 0], ["Si", "4d", 0.3564, 0.5996, 0.25]], "relaxed_in": "r²SCAN", "starting_structure": "a calculated one from the Alexandria database"}, "values": {"mean_charges_e": {"Y": 1.64, "Ir": -2.07, "Si": -0.39}, "charges_of_unlike_sites_e": {"Si1": 0.32, "Si2": -1.11}, "mean_basin_volumes_Å3": {"Y": 16.0, "Ir": 27.4, "Si": 20.3}}, "ground_state": {"method": "r²SCAN", "program": "our DFT code", "energy_above_hull_meV_per_atom": 16, "magnetic_order": "ferromagnetic", "kind_of_order_is_decided_in_this_method": false}, "notes_on_the_results": {"notes": ["The remaining notes are on the crystal's structure and ground state.", "The crystal lies 16 meV per atom above another structure of this formula, one built by analogy with a form of Sm₃Ir₂Si₂, in space group Cmcm.", "The magnetic order is undecided, since a rougher run with opposed spins, which are slight within the atomic spheres, ended near or below parallel spins and wasn't followed up. DFT often gives a metal weak moments that the real one lacks, so this one's may not be real."]}, "run_times": {"this_property": ["Our DFT code, r²SCAN single point with Bader charges (28 atoms, 150 k-points, spin-polarised): 3.5 min on 16 vCPUs (Intel Xeon)."]}}